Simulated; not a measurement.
{"formula": "Li2B4O7", "space_group": "I4_1cd", "property": "the elastic constants, and the bulk, shear and Young's moduli, in a hybrid", "method": {"name": "small strains in a hybrid, starting from the crystal as relaxed in r²SCAN0", "program": "dft", "run_in": "r²SCAN0", "as_run": ["The DFT code strained the relaxed crystal in r²SCAN0. Its stresses are corrected for a coarse k-mesh by runs of r²SCAN."], "by_quantity": ["bulk modulus: r²SCAN0, Hill's mean"], "in_general": "The crystal is strained slightly along each independent direction, in the hybrid that relaxed it and its own magnetic order. Each cell's atoms are relaxed on a coarse k-mesh, and r²SCAN's change of stress on a fine one corrects for that, except in a magnetic or correlated insulator, or where a strain nearly closes r²SCAN's gap. The moduli are Hill's means at 0 K. The DFT code relaxes the crystal and each strained cell's atoms, and gives the stresses. Our own scripts combine them and fit the constants."}, "notes": ["The DFT code strained the relaxed crystal in r²SCAN0. Its stresses are corrected for a coarse k-mesh by runs of r²SCAN."], "structure": {"cell": {"a": 9.395, "c": 10.445}, "sites": [["Li", "16b", 0.1587, 0.1743, 0], ["B", "16b", 0.0516, 0.1129, 0.7427], ["B", "16b", 0.0847, 0.3317, 0.6108], ["O", "8a", 0, 0, 0.1637], ["O", "16b", 0.0583, 0.3443, 0.0904], ["O", "16b", 0.0695, 0.1774, 0.3146], ["O", "16b", 0.1352, 0.2196, 0.6771]], "relaxed_in": "r²SCAN0", "starting_structure": "a measured one from the Crystallography Open Database"}, "values": {"bulk_modulus_in_GPa": 43, "shear_modulus_in_GPa": 47, "Young's_modulus_in_GPa": 104}, "notes_on_the_results": {"notes": ["Elastic constants in GPa (atoms relaxed under strains of about 1%, x along a and y in the plane of a and b): C₁₁ = 138, C₁₂ = −1.2, C₁₃ = 25.8, C₃₃ = 45.0, C₄₄ = 60.1, C₆₆ = 60.6.", "A polycrystal, by Hill's mean: bulk modulus 42.9 GPa, shear modulus 47.5 GPa, Young's modulus 104 GPa, Poisson's ratio 0.10.", "Held at the hybrid's lattice and not its own, and with its atoms relaxed, r²SCAN gives a bulk modulus of 43.0 GPa and a shear modulus of 46.5 GPa."]}, "run_times": {"this_calculation": ["r²SCAN relaxation in a fixed cell for the elastic constants, 5 runs (52 atoms, 45 k-points): from 28 s (6 steps) to 75 s (5 steps) on 16 vCPUs, summing to 4.3 min.", "r²SCAN0 relaxation in a fixed cell for the elastic constants, 4 runs (52 atoms, 2×2×2 k-mesh): from 22 s (3 steps) to 54 s (4 steps) on 16 vCPUs, summing to 2.2 min.", "r²SCAN single point for the elastic constants, 4 runs (52 atoms, 2×2×2 k-mesh): 13 to 24 s each on 4 vCPUs, summing to 83 s.", "r²SCAN single point for the elastic constants, 4 runs (52 atoms, 45 k-points): 11 to 23 s each on 16 vCPUs, summing to 63 s.", "Together these used 2.1 vCPU-hours."]}}